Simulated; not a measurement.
{"material": "amorphous C₆₉H₃₁ at 2.540 g/cm³", "family": "covalent amorphous films", "design": {"base": "C", "second": "H", "second_percent": 31, "third": null, "third_percent": 0, "fourth": null, "fourth_percent": 0, "packing": 92}, "nominal_atomic_percent": {"C": 69.0, "H": 31.0}, "method": "One cell of this glass, which learned potentials quenched from the melt and DFT then relaxed. One cell's values scatter about the glass's. Springs hindered gas molecules from forming while it was hot, and where there is Si they also hinder any O from bonding to C or H. The density is an input. So fast a quench leaves far more dangling bonds than a real film has, and the composition may really crystallise or unmix. VASP then calculated the cells in r²SCAN+rVV10 at one k-point, without spin. A cell counts as relaxed if no force is over 0.15 eV/Å. A learned potential proposes how the ions follow a strain or a field, and directions in which it slides are pinned. That can leave one cell's modulus a fifth too high. The moduli are Voigt's averages, an upper bound. Neighbours are counted within 0.4 Å of the sum of their covalent radii but not across four-membered rings, and their means are over the atoms other than hydrogen. The mean bond length averages each kind of bond's median, and leaves out bonds to hydrogen. The formation energy is from the elements' crystals and molecules, whose runs had their own cutoff and k-meshes, with no correction. The electrons' responses are plain r²SCAN's. The spectrum is of independent electrons on a finer mesh, with the empty bands raised by HSE06's shift. The index is at 633 nm, from ε∞ in a finite field, with that spectrum's dispersion. A defect's absorption can pull a cell's index below √ε∞.", "check_against_measurements": {"summary": "Against measurements on deposited films, at their measured densities, this method's mean error, and its root-mean-square error in a change, were: Young's modulus 15% high and 31% (9 cases, and 4 with no value); index 31% high and 76% (10 cases, and 7 with no value); dielectric constant κ 4% low and 23% (13 cases, and 1 with no value). Over amorphous materials of all sorts, they were 1% high and 2% for 50 bond lengths, and 1% high and 13% for 53 coordination numbers. The index did no better than predicting no change. No formation energy or thermal conductivity was compared.", "properties": {"Young's modulus": {"bar": "missed, with an error in a change of 31%, against a bar of 22% and 143% for predicting no change", "least_change_taken_as_resolved": "37%"}, "dielectric constant κ": {"bar": "missed, with an error in a change of 23%, against a bar of 15% and 40% for predicting no change", "least_change_taken_as_resolved": "27%"}, "mean bond length": {"bar": "missed, with an error in a change of 2.7% among films, against a bar of 2% and 22% for predicting no change", "least_change_taken_as_resolved": "4%"}, "mean coordination number": {"bar": "missed, with an error in a change of 13% (15% among films), against a bar of 10% and 69% for predicting no change", "least_change_taken_as_resolved": "17%"}}, "failed": {"refractive index": "an error in a change of 76%, against a bar of 3.5% and 18% for predicting no change"}}, "atoms_in_the_cell": {"C": 89, "H": 40}, "density_g_per_cm3": 2.54, "youngs_modulus_gpa": 389.511, "mean_coordination": 3.685, "mean_bond_length_angstrom": 1.508, "formation_energy_ev_per_atom": 0.32, "pressure_gpa": 17.196, "bulk_modulus_gpa": 258.277, "shear_modulus_gpa": 155.973, "hse06_gap_between_levels_at_gamma_ev": 0.364, "failures": ["It gave no response to a field. Its ε∞ was very uneven or far too large, as a level in the gap can make it, and is left out."], "structure_from_the_learned_potential": {"cubic_cell_side_angstrom": 8.984, "positions_angstrom": {"C": [[6.501, 3.397, 6.045], [2.927, 8.592, 4.61], [5.827, 3.961, 3.296], [4.005, 7.745, 7.389], [4.521, 7.069, 2.192], [4.021, 5.668, 2.262], [0.29, 5.923, 4.564], [7.887, 5.838, 3.907], [6.047, 1.576, 2.177], [0.742, 7.617, 8.591], [8.804, 8.451, 5.012], [0.148, 0.86, 8.027], [7.012, 3.539, 0.889], [8.389, 6.936, 8.937], [5.983, 6.948, 1.964], [0.451, 1.872, 7.216], [4.934, 0.996, 3.074], [3.553, 0.107, 1.141], [7.177, 7.763, 8.499], [4.239, 8.706, 5.079], [4.408, 4.75, 3.404], [1.283, 0.867, 3.498], [4.685, 7.79, 8.719], [7.272, 4.407, 3.803], [4.049, 5.447, 4.705], [3.867, 2.067, 6.679], [8.087, 5.486, 8.721], [4.685, 5.105, 1.003], [0.963, 8.611, 0.744], [4.829, 0.244, 0.266], [7.604, 3.636, 5.062], [2.579, 0.417, 3.481], [1.331, 3.548, 4.184], [0.921, 1.775, 2.387], [2.407, 6.62, 5.944], [7.469, 1.29, 2.677], [7.054, 3.686, 7.387], [2.58, 5.309, 5.222], [2.227, 0.526, 0.57], [7.2, 5.053, 0.861], [8.586, 8.031, 6.455], [3.905, 2.724, 7.985], [1.445, 5.297, 8.096], [2.635, 6.654, 0.756], [0.377, 4.812, 8.758], [6.477, 0.341, 5.048], [4.741, 8.254, 6.297], [5.186, 0.492, 4.343], [2.521, 4.119, 6.139], [8.682, 0.55, 0.517], [8.539, 1.646, 1.63], [0.756, 7.359, 4.368], [4.725, 3.59, 1.105], [0.86, 4.175, 2.074], [6.693, 8.265, 1.82], [4.943, 3.068, 8.74], [1.936, 6.664, 8.398], [6.036, 0.48, 1.081], [6.075, 8.874, 6.437], [7.403, 8.329, 4.349], [2.283, 4.281, 7.54], [3.786, 7.53, 0.944], [6.998, 6.88, 4.588], [7.255, 5.166, 7.483], [7.555, 8.776, 2.921], [2.071, 7.591, 5.007], [5.922, 6.869, 8.602], [0.598, 8.542, 7.437], [5.926, 5.899, 7.46], [1.812, 2.922, 0.476], [0.564, 3.708, 0.694], [7.28, 8.815, 0.555], [7.305, 8.432, 7.147], [8.325, 2.935, 1.009], [3.647, 0.698, 2.516], [2.608, 3.239, 8.372], [1.564, 5.221, 2.583], [0.912, 3.101, 3.003], [3.258, 2.934, 5.633], [2.558, 5.885, 1.879], [1.89, 1.806, 1.242], [1.084, 1.637, 5.864], [6.394, 2.992, 8.533], [5.982, 5.938, 0.838], [1.787, 2.881, 5.364], [0.507, 0.786, 4.749], [5.909, 3.146, 1.926], [2.867, 6.995, 7.249], [1.5, 5.036, 4.105]], "H": [[8.695, 6.959, 6.491], [8.432, 4.106, 5.575], [7.063, 6.704, 5.641], [5.757, 6.369, 6.511], [7.745, 5.267, 1.762], [8.405, 6.98, 1.044], [6.371, 6.438, 2.804], [4.243, 7.67, 3.038], [7.9, 3.946, 3.05], [8.04, 3.273, 7.379], [4.665, 5.146, 5.536], [5.625, 3.999, 5.865], [1.578, 8.65, 6.991], [1.935, 0.993, 6.126], [3.343, 1.124, 6.821], [7.611, 0.46, 7.419], [7.073, 1.241, 5.125], [6.191, 2.374, 5.982], [7.838, 5.443, 6.62], [6.693, 1.945, 8.452], [8.099, 6.205, 2.905], [4.83, 1.783, 6.328], [8.558, 8.474, 2.648], [2.366, 0.723, 8.499], [4.052, 5.294, 0.141], [0.232, 5.715, 5.63], [5.849, 0.797, 7.004], [3.717, 3.906, 3.287], [7.73, 1.87, 3.542], [5.619, 3.153, 3.994], [3.882, 3.057, 4.769], [4.749, 0.965, 8.47], [0.989, 8.114, 1.704], [5.956, 6.735, 4.361], [8.042, 2.672, 4.816], [3.784, 3.25, 1.519], [4.228, 6.502, 4.58], [0.451, 2.903, 7.488], [5.102, 5.197, 7.584], [0.834, 7.526, 3.298]]}}, "structure_relaxed_by_dft": {"cubic_cell_side_angstrom": 8.984, "positions_angstrom": {"C": [[6.511, 3.383, 6.059], [2.88, 8.569, 4.603], [5.834, 3.966, 3.297], [4.018, 7.702, 7.377], [4.527, 7.073, 2.193], [4.033, 5.678, 2.256], [0.276, 5.913, 4.559], [7.88, 5.831, 3.904], [6.025, 1.608, 2.176], [0.735, 7.632, 8.583], [8.77, 8.459, 5.02], [0.135, 0.886, 8.036], [7.05, 3.547, 0.901], [8.4, 6.94, 8.935], [5.989, 6.962, 1.966], [0.461, 1.896, 7.226], [4.849, 1.102, 3.072], [3.525, 0.044, 1.091], [7.183, 7.772, 8.496], [4.195, 8.693, 5.061], [4.417, 4.752, 3.398], [1.219, 0.857, 3.538], [4.704, 7.774, 8.707], [7.272, 4.404, 3.804], [4.056, 5.444, 4.701], [3.85, 2.06, 6.689], [8.132, 5.48, 8.725], [4.713, 5.118, 1.003], [0.951, 8.619, 0.735], [4.815, 0.241, 0.247], [7.602, 3.633, 5.062], [2.488, 0.376, 3.486], [1.32, 3.547, 4.192], [0.938, 1.761, 2.43], [2.351, 6.596, 5.952], [7.462, 1.3, 2.691], [7.095, 3.685, 7.385], [2.593, 5.301, 5.218], [2.204, 0.501, 0.552], [7.249, 5.058, 0.871], [8.563, 8.043, 6.455], [3.958, 2.731, 7.992], [1.492, 5.288, 8.125], [2.626, 6.667, 0.754], [0.422, 4.763, 8.753], [6.435, 0.336, 5.004], [4.727, 8.227, 6.246], [5.125, 0.498, 4.278], [2.539, 4.116, 6.151], [8.685, 0.566, 0.526], [8.563, 1.631, 1.659], [0.725, 7.352, 4.368], [4.765, 3.611, 1.094], [0.895, 4.137, 2.057], [6.678, 8.291, 1.812], [5.0, 3.075, 8.735], [1.928, 6.684, 8.407], [6.011, 0.487, 1.093], [6.047, 8.874, 6.397], [7.373, 8.319, 4.34], [2.348, 4.293, 7.569], [3.801, 7.531, 0.93], [6.985, 6.866, 4.587], [7.301, 5.161, 7.484], [7.543, 8.782, 2.92], [2.021, 7.571, 5.02], [5.948, 6.863, 8.599], [0.573, 8.562, 7.437], [5.964, 5.888, 7.463], [1.91, 2.894, 0.528], [0.605, 3.613, 0.633], [7.279, 8.835, 0.554], [7.28, 8.452, 7.138], [8.363, 2.922, 1.036], [3.464, 0.858, 2.431], [2.669, 3.24, 8.433], [1.56, 5.214, 2.567], [0.917, 3.092, 3.014], [3.237, 2.925, 5.641], [2.552, 5.904, 1.876], [2.094, 1.75, 1.428], [1.041, 1.646, 5.873], [6.457, 2.988, 8.542], [6.016, 5.948, 0.847], [1.755, 2.878, 5.376], [0.388, 0.832, 4.762], [5.94, 3.164, 1.921], [2.871, 7.006, 7.249], [1.503, 5.034, 4.096]], "H": [[8.684, 6.969, 6.495], [8.433, 4.102, 5.571], [7.067, 6.704, 5.643], [5.775, 6.347, 6.507], [7.805, 5.261, 1.768], [8.398, 6.991, 1.042], [6.375, 6.472, 2.817], [4.241, 7.673, 3.039], [7.902, 3.943, 3.051], [8.074, 3.254, 7.348], [4.687, 5.157, 5.53], [5.605, 3.951, 5.889], [1.548, 8.702, 6.991], [1.888, 0.936, 6.056], [3.289, 1.134, 6.845], [7.561, 0.489, 7.401], [7.029, 1.239, 5.059], [6.229, 2.347, 6.024], [7.88, 5.442, 6.615], [6.748, 1.938, 8.444], [8.088, 6.206, 2.904], [4.801, 1.769, 6.299], [8.547, 8.479, 2.652], [2.29, 0.775, 8.493], [4.087, 5.314, 0.138], [0.232, 5.697, 5.625], [5.783, 0.788, 6.965], [3.725, 3.909, 3.276], [7.734, 1.868, 3.564], [5.617, 3.157, 3.996], [3.86, 3.025, 4.769], [4.759, 0.97, 8.453], [0.984, 8.111, 1.69], [5.939, 6.696, 4.379], [8.035, 2.665, 4.815], [3.833, 3.271, 1.519], [4.225, 6.502, 4.565], [0.495, 2.922, 7.513], [5.143, 5.179, 7.594], [0.812, 7.527, 3.297]]}}, "run_times": ["melt and quenches on learned NEPs in LAMMPS, and an anneal on PET-MAD-S 1.6, 6 runs (129 atoms): 9,433 to 9,803 s each on 4 vCPUs (AMD EPYC).", "r²SCAN+rVV10 relaxation in VASP, 5 runs (129 atoms): 426 to 722 s each on 16 vCPUs (AMD EPYC).", "r²SCAN response to a field in VASP, with no result, 2 runs: 44 to 55 s each on 16 vCPUs (Intel Xeon).", "r²SCAN+rVV10 elastic constants in VASP, 5 runs (129 atoms): 650 to 884 s each on 16 vCPUs (AMD EPYC, Intel Xeon).", "HSE06 levels in VASP, 4 runs (129 atoms): 90 to 423 s each on 16 vCPUs (AMD EPYC, Intel Xeon).", "r²SCAN optical spectrum in VASP, 4 runs (129 atoms): 236 to 652 s each on 16 vCPUs (AMD EPYC, Intel Xeon).", "r²SCAN response to a field in VASP, 2 runs (129 atoms): 819 to 1,237 s each on 16 vCPUs (AMD EPYC, Intel Xeon).", "r²SCAN+rVV10 force constants in VASP, 2 runs (129 atoms): 536 to 716 s each on 16 vCPUs (AMD EPYC, Intel Xeon)."]}